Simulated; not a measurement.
{"formula": "Tl2YUS4", "space_group": "P2/m", "property": "orbital make-up of the electronic states", "method": {"name": "r²SCAN+rVV10, with Löwdin's projections of the states", "program": "our DFT code", "known_error": "In our tests on 61 crystals, our DFT code and VASP agreed within 0.05 eV on a centre and 1 point on a share nine times in ten, but another choice of orbitals often changes a share by 10 to 60% of itself, and typically moves a centre by 0.1 eV, or by 0.3 for an early metal's d and 0.7 for a metal's p."}, "notes": ["Our DFT code projects the states on free atoms' orbitals, made orthogonal by Löwdin's method, and our own script averages over energy, so counts and shares are approximate.", "A shell's centre is the mean energy of the middle 80% of its filled states, over all its element's atoms, and its marks are the means around their 10% and 90% points. Its count includes its share of the bonds, so a formally empty shell has one too.", "Energies are from the valence-band top, and states are counted down to −12 eV, or −17 for Tl 6s, Tl 6p, Y 4d, U 6d and S 3p. A shell may have gaps between its marks, so its centre is a mean and needn't be a level. Weight in a distant band can pull a mark far out, and the centre too.", "In reality the 5f states of U are much changed by spin–orbit coupling and by correlation, which are left out, so their figures are only a rough guide.", "The shares of the highest filled and the lowest empty state are means over any states that are degenerate with them. Those within 0.3 eV can differ, since a flatter band nearby can outweigh that state.", "The rest of the states lies in shells that aren't named, such as most elements' outer s, or in no orbital, as between the atoms. Most metals' empty p shells aren't projected on, so their neighbours' counts and shares take in part of that weight.", "The d shells of Y and U are wide enough to take in part of the neighbours' states, so their weight in the filled states can be too high.", "These states are calculated without spin–orbit coupling, which would split Tl 6p, and could mix or swap the make-up of the band edges.", "The remaining notes are on the crystal's structure and ground state.", "A partly filled 5f shell has several states in r²SCAN, and a calculation can end in one that is up to 0.1 eV per atom above the lowest, with another gap and another ranking of the magnetic orders.", "The ground state's moments on uranium are the spins alone, without the orbital moments that spin–orbit coupling brings. The real moments on uranium, and their order, may be quite different, or they may vanish.", "r²SCAN puts the filled 5f levels of uranium too high and the empty ones too low, so the real gap may be much wider than r²SCAN's.", "With spin–orbit coupling a gap in r²SCAN+rVV10 is usually too narrow, so it needn't be nearer the real one than the gap without.", "r²SCAN+rVV10 can choose the wrong magnetic order, or give one to a crystal that really has none."], "structure": {"cell": {"a": 6.994, "b": 4.034, "c": 7.844, "beta": 107.25}, "sites": [["Tl", "1a", 0, 0, 0], ["Tl", "1e", 0.5, 0.5, 0], ["Y", "1f", 0, 0.5, 0.5], ["U", "1g", 0.5, 0, 0.5], ["S", "2m", 0.2294, 0, 0.7005], ["S", "2n", 0.2606, 0.5, 0.2966]], "relaxed_in": "r²SCAN+rVV10", "starting_structure": "a calculated one from the Alexandria database"}, "values": {"filled_shells": {"Tl 6s": {"electrons_per_atom": 1.9, "centre_eV": -6.02, "lower_mark_eV": -7.6, "upper_mark_eV": -2.9}, "Tl 6p": {"electrons_per_atom": 0.9, "centre_eV": null, "lower_mark_eV": null, "upper_mark_eV": -3.1}, "Y 4d": {"electrons_per_atom": 1.8, "centre_eV": null, "lower_mark_eV": null, "upper_mark_eV": -2.5}, "U 6d": {"electrons_per_atom": 2.1, "centre_eV": null, "lower_mark_eV": null, "upper_mark_eV": -3.0}, "U 5f": {"electrons_per_atom": 3.1, "centre_eV": -0.72, "lower_mark_eV": -3.2, "upper_mark_eV": -0.3}, "S 3p": {"electrons_per_atom": 4.6, "centre_eV": -4.08, "lower_mark_eV": -5.7, "upper_mark_eV": -3.0}}, "shares_within_0.3_eV_of_the_valence_band_top_percent": {"U 5f": 82, "U 6d": 7, "S 3p": 6, "Y 4d": 2, "Tl 6p": 1, "the rest": 1}, "shares_within_0.3_eV_of_the_conduction_band_bottom_percent": {"Tl 6p": 24, "Y 4d": 22, "U 6d": 21, "S 3p": 12, "U 5f": 10, "Tl 6s": 1, "the rest": 11}, "shares_of_the_highest_filled_state_percent": {"U 5f": 91, "S 3p": 8, "Y 4d": 1}, "shares_of_the_lowest_empty_state_percent": {"Tl 6p": 58, "S 3p": 17, "U 5f": 12, "Y 4d": 1, "the rest": 12}}, "ground_state": {"method": "r²SCAN+rVV10", "program": "our DFT code", "energy_above_hull_meV_per_atom": 33, "magnetic_order": "antiferromagnetic"}, "notes_on_the_results": {"notes": ["Part of Tl 6p lies far down, among the s bands, which pull its lower mark down to −13.8 eV, and can pull its centre too, which comes out at −6.11 eV, so neither is given as a value.", "Part of Y 4d lies far down, among the s bands, which pull its lower mark down to −13.0 eV, and can pull its centre too, which comes out at −5.08 eV, so neither is given as a value.", "Part of U 6d lies far down, among the s bands, which pull its lower mark down to −14.0 eV, and can pull its centre too, which comes out at −5.84 eV, so neither is given as a value."]}, "run_times": {"this_property": ["Our DFT code, r²SCAN+rVV10 single point with density of states (16 atoms, 84 k-points, 490-point k-mesh for the density of states, spin-polarised): 3.4 min on 16 vCPUs (Intel Xeon)."]}}